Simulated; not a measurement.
{"formula": "CrSn(PO4)2", "space_group": "P2_1/m", "property": "phonon spectrum", "method": {"name": "harmonic phonons by finite displacements in r²SCAN+U", "program": "The DFT code for the forces and phonopy 4.13 for the interpolation, with our own scripts for the force constants and sums", "known_error": "In our tests of r²SCAN on magnetic insulators, mostly with a U, the highest optical frequency at Γ, without any longitudinal shift, was typically 1% from the measured one and at worst 35% (17 crystals), and the entropy, which lacks the spins' part, up to 22% too low (4)."}, "notes": ["The force constants are from frozen waves at 8 distinct wavevectors, on a superlattice that is at least 9 Å across.", "Its magnetic state has less symmetry than its space group, as has any distortion that comes with it, which can split modes, and where it makes two kinds of one named point, the softer is listed.", "The LO–TO splitting is from Born charges and ε∞ found by perturbation theory with PBEsol+U, on the crystal as relaxed in PBEsol+U, with a U of 2.8 eV on Cr, so the longitudinal modes and the highest frequency are less sure than the rest.", "The optical frequencies at Γ are without the shift of the longitudinal modes.", "On a superlattice under 10 Å across the displacements may be off by 5% or more, since it has few of the long waves on which they rest.", "The sums over the modes are given whether or not the crystal survives to each temperature, and leave out anharmonicity, thermal expansion and the spins' part.", "An instability between the calculated wavevectors could be missed, as could a weak one to a uniform strain.", "The Debye temperature is that of a Debye spectrum with the same mean frequency, and can lie far from the usual one, which rests on the sound waves.", "The dispersion's lines are in the reciprocal axes of the conventional cell, and run from Γ up to the wave that doubles the primitive cell. A point with * is interpolated, which is least sure for the lowest branches, and can make a real mode imaginary. At ζ = 0 the longitudinal modes have their shift for that direction. On a superlattice under 10 Å across, a low mode with * can be off by half or more, as one was in our test of HfVGe. The moments make some equivalent directions unlike. Each line is only one of those, and its indices don't say which.", "Wavevectors q are in the reciprocal axes of the conventional cell.", "The values leave out spin–orbit coupling.", "The remaining notes are on the crystal's structure and ground state.", "In our tests on oxides, the gap in r²SCAN with a U missed measured ones by 0.5 eV on average, and was about as often too wide as too narrow.", "r²SCAN+U can choose the wrong magnetic order, or give one to a crystal that really has none."], "structure": {"cell": {"a": 4.934, "b": 6.034, "c": 9.96, "beta": 91.54}, "sites": [["Cr", "2e", 0.0912, 0.25, 0.2181], ["Sn", "2e", 0.4387, 0.25, 0.7174], ["P", "2e", 0.6085, 0.25, 0.4087], ["P", "2e", 0.8823, 0.25, 0.904], ["O", "2e", 0.1834, 0.25, 0.8701], ["O", "2e", 0.3051, 0.25, 0.3895], ["O", "2e", 0.6856, 0.25, 0.5597], ["O", "2e", 0.8532, 0.25, 0.053], ["O", "4f", 0.2741, 0.5554, 0.1687], ["O", "4f", 0.2556, 0.5457, 0.6591]], "relaxed_in": "r²SCAN+U (U = 1 eV on Cr)", "starting_structure": "a calculated one from the Materials Project"}, "values": {"has_imaginary_modes": false, "highest_frequency_cm-1": 1272, "optical_frequencies_at_gamma_cm-1": [63, 84, 109, 117, 124, 137, 142, 152, 152, 164, 171, 179, 188, 197, 199, 210, 211, 218, 223, 226, 230, 289, 290, 290, 293, 308, 311, 312, 314, 337, 347, 356, 367, 372, 388, 446, 449, 500, 508, 512, 512, 526, 530, 548, 558, 570, 582, 585, 587, 643, 646, 676, 687, 887, 894, 940, 945, 946, 949, 951, 963, 1001, 1053, 1059, 1075, 1130, 1136, 1176, 1243], "highest_longitudinal_frequency_at_gamma_cm-1": 1269, "frequencies_at_zone_boundary_cm-1": {"q = (0, 0, 1/2)": [40, 42, 46, 61, 89, 107, 108, 126, 133, 134, 150, 163, 165, 181, 188, 190, 195, 198, 199, 211, 212, 223, 227, 233, 262, 286, 291, 293, 311, 313, 313, 336, 340, 359, 360, 365, 379, 412, 443, 451, 502, 506, 508, 517, 530, 537, 548, 558, 569, 580, 585, 590, 645, 646, 683, 691, 889, 891, 943, 946, 946, 947, 959, 962, 1001, 1056, 1062, 1115, 1135, 1171, 1177, 1272], "q = (0, 1/2, 0)": [56, 56, 80, 80, 106, 106, 120, 120, 152, 152, 170, 170, 187, 187, 192, 192, 201, 201, 215, 215, 220, 220, 242, 242, 280, 280, 298, 298, 310, 310, 321, 321, 345, 345, 368, 368, 378, 378, 442, 442, 505, 505, 514, 514, 528, 528, 558, 558, 580, 580, 583, 583, 648, 648, 679, 679, 922, 922, 940, 940, 954, 954, 983, 983, 1039, 1039, 1067, 1067, 1130, 1130, 1197, 1197], "q = (1/2, 0, 1/2)": [59, 63, 80, 86, 108, 121, 124, 138, 140, 143, 154, 157, 164, 178, 179, 183, 191, 205, 216, 216, 222, 223, 229, 232, 262, 278, 289, 298, 302, 304, 305, 317, 344, 351, 364, 374, 378, 381, 441, 453, 504, 507, 508, 516, 529, 530, 544, 556, 568, 569, 585, 600, 650, 659, 685, 706, 901, 905, 927, 931, 942, 949, 950, 964, 1008, 1034, 1103, 1135, 1147, 1148, 1181, 1210], "q = (1/2, 0, 0)": [64, 80, 83, 97, 113, 123, 129, 139, 140, 142, 154, 155, 160, 173, 179, 183, 196, 205, 209, 212, 212, 221, 222, 230, 258, 280, 291, 295, 305, 308, 308, 315, 332, 337, 364, 378, 395, 399, 440, 454, 500, 503, 509, 522, 529, 529, 545, 555, 565, 571, 580, 600, 650, 660, 689, 702, 902, 904, 927, 931, 942, 948, 952, 960, 1007, 1035, 1116, 1117, 1146, 1164, 1184, 1201], "q = (0, 1/2, 1/2)": [66, 66, 96, 96, 100, 100, 124, 124, 154, 154, 170, 170, 186, 186, 195, 195, 203, 203, 204, 204, 221, 221, 234, 234, 267, 267, 303, 303, 315, 315, 321, 321, 345, 345, 367, 367, 388, 388, 441, 441, 502, 502, 514, 514, 536, 536, 554, 555, 576, 576, 584, 584, 648, 648, 679, 679, 928, 929, 935, 935, 956, 956, 967, 967, 1046, 1046, 1066, 1066, 1136, 1136, 1197, 1197], "q = (1/2, 1/2, 0)": [92, 92, 111, 111, 123, 123, 140, 140, 157, 157, 160, 160, 170, 170, 189, 189, 200, 201, 202, 202, 219, 219, 240, 240, 270, 270, 291, 291, 310, 310, 323, 323, 330, 330, 375, 375, 399, 399, 447, 447, 502, 502, 515, 515, 528, 528, 551, 551, 571, 571, 590, 590, 652, 652, 688, 688, 927, 927, 933, 933, 948, 948, 956, 956, 1024, 1024, 1111, 1111, 1149, 1149, 1186, 1186], "q = (1/2, 1/2, 1/2)": [94, 94, 102, 102, 119, 119, 132, 132, 151, 151, 160, 160, 173, 173, 191, 191, 194, 194, 219, 219, 227, 227, 239, 240, 268, 268, 291, 291, 312, 312, 320, 320, 343, 343, 370, 371, 384, 384, 447, 447, 502, 502, 516, 516, 528, 528, 550, 550, 573, 574, 591, 591, 651, 651, 689, 689, 927, 927, 936, 936, 945, 945, 957, 957, 1023, 1023, 1112, 1112, 1143, 1143, 1190, 1190]}, "dispersion_cm-1": {"(ζ, 0, 0)": {"ζ = 0": [0, 0, 0, 63, 84, 109, 117, 124, 142, 145, 152, 152, 164, 171, 179, 188, 198, 199, 210, 211, 218, 226, 230, 247, 289, 290, 290, 293, 308, 312, 314, 314, 337, 347, 356, 367, 372, 402, 446, 449, 500, 508, 512, 518, 529, 530, 548, 558, 573, 582, 586, 587, 643, 655, 687, 695, 887, 894, 940, 945, 947, 949, 956, 963, 1001, 1059, 1070, 1099, 1130, 1172, 1176, 1243], "ζ = 1/4*": [39, 42, 69, 84, 106, 116, 125, 130, 139, 141, 157, 162, 164, 168, 175, 187, 197, 202, 206, 210, 216, 222, 228, 239, 267, 289, 290, 293, 308, 308, 311, 316, 330, 344, 360, 374, 386, 400, 443, 451, 502, 507, 508, 518, 529, 529, 547, 557, 567, 574, 582, 594, 646, 661, 685, 702, 893, 898, 934, 941, 943, 949, 952, 962, 1003, 1046, 1092, 1112, 1139, 1166, 1180, 1222], "ζ = 1/2": [64, 80, 83, 97, 113, 123, 129, 139, 140, 142, 154, 155, 160, 173, 179, 183, 196, 205, 209, 212, 212, 221, 222, 230, 258, 280, 291, 295, 305, 308, 308, 315, 332, 337, 364, 378, 395, 399, 440, 454, 500, 503, 509, 522, 529, 529, 545, 555, 565, 571, 580, 600, 650, 660, 689, 702, 902, 904, 927, 931, 942, 948, 952, 960, 1007, 1035, 1116, 1117, 1146, 1164, 1184, 1201]}, "(0, ζ, 0)": {"ζ = 0": [0, 0, 0, 63, 84, 109, 118, 124, 137, 142, 151, 152, 164, 173, 179, 197, 199, 208, 210, 211, 218, 223, 229, 247, 289, 290, 290, 293, 308, 311, 312, 323, 337, 347, 356, 372, 373, 388, 446, 453, 500, 510, 512, 512, 526, 548, 550, 558, 570, 582, 585, 587, 643, 646, 676, 687, 894, 931, 945, 946, 949, 951, 963, 1001, 1013, 1053, 1059, 1075, 1130, 1136, 1176, 1243], "ζ = 1/4*": [30, 44, 53, 82, 102, 109, 119, 126, 141, 147, 158, 161, 167, 179, 189, 198, 202, 208, 213, 213, 220, 223, 223, 250, 282, 284, 292, 302, 310, 311, 317, 319, 338, 347, 362, 367, 376, 384, 445, 447, 501, 510, 511, 515, 520, 544, 553, 558, 574, 582, 584, 585, 646, 647, 677, 684, 904, 930, 939, 946, 952, 958, 965, 994, 1024, 1051, 1062, 1071, 1130, 1134, 1180, 1226], "ζ = 1/2": [56, 56, 80, 80, 106, 106, 120, 120, 152, 152, 170, 170, 187, 187, 192, 192, 201, 201, 215, 215, 220, 220, 242, 242, 280, 280, 298, 298, 310, 310, 321, 321, 345, 345, 368, 368, 378, 378, 442, 442, 505, 505, 514, 514, 528, 528, 558, 558, 580, 580, 583, 583, 648, 648, 679, 679, 922, 922, 940, 940, 954, 954, 983, 983, 1039, 1039, 1067, 1067, 1130, 1130, 1197, 1197]}, "(0, 0, ζ)": {"ζ = 0": [0, 0, 0, 63, 84, 109, 117, 124, 138, 142, 152, 152, 164, 171, 179, 188, 199, 200, 210, 211, 218, 224, 226, 230, 290, 290, 291, 293, 308, 312, 314, 317, 347, 356, 362, 367, 372, 406, 446, 449, 500, 508, 512, 512, 530, 535, 548, 558, 572, 582, 586, 587, 643, 647, 685, 687, 887, 894, 940, 945, 948, 949, 958, 963, 1001, 1059, 1059, 1116, 1130, 1172, 1176, 1269], "ζ = 1/4*": [24, 26, 38, 68, 76, 110, 112, 131, 132, 142, 145, 159, 168, 171, 184, 188, 195, 199, 207, 213, 214, 221, 227, 232, 274, 289, 290, 293, 311, 311, 313, 328, 342, 358, 361, 366, 375, 410, 444, 450, 501, 508, 508, 515, 530, 536, 548, 558, 570, 582, 584, 589, 644, 647, 683, 689, 888, 893, 941, 945, 947, 948, 959, 963, 1001, 1057, 1061, 1115, 1133, 1171, 1176, 1271], "ζ = 1/2": [40, 42, 46, 61, 89, 107, 108, 126, 133, 134, 150, 163, 165, 181, 188, 190, 195, 198, 199, 211, 212, 223, 227, 233, 262, 286, 291, 293, 311, 313, 313, 336, 340, 359, 360, 365, 379, 412, 443, 451, 502, 506, 508, 517, 530, 537, 548, 558, 569, 580, 585, 590, 645, 646, 683, 691, 889, 891, 943, 946, 946, 947, 959, 962, 1001, 1056, 1062, 1115, 1135, 1171, 1177, 1272]}}, "density_of_states": {"bin_width_cm-1": 100, "percent_of_modes": [5, 19, 15, 14, 3, 17, 5, 0, 0, 11, 4, 6, 1]}, "mean_frequency_cm-1": 486, "mean_frequency_by_element_cm-1": {"Cr": 219, "Sn": 201, "P": 638, "O": 517}, "debye_temperature_of_the_mean_frequency_K": 932, "widest_gap_cm-1": 180, "branch_groups": [{"branches": 24, "range_cm-1": [0, 250], "kinetic_energy_percent": {"O": 52, "Sn": 19, "Cr": 18, "P": 12}}, {"branches": 14, "range_cm-1": [258, 414], "kinetic_energy_percent": {"O": 72}}, {"branches": 2, "range_cm-1": [440, 454], "kinetic_energy_percent": {"O": 91}}, {"branches": 8, "range_cm-1": [499, 559], "kinetic_energy_percent": {"O": 83, "P": 15}}, {"branches": 4, "range_cm-1": [565, 600], "kinetic_energy_percent": {"O": 70, "P": 25}}, {"branches": 2, "range_cm-1": [643, 662], "kinetic_energy_percent": {"O": 76, "P": 19}}, {"branches": 2, "range_cm-1": [676, 707], "kinetic_energy_percent": {"O": 76, "P": 22}}, {"branches": 16, "range_cm-1": [887, 1272], "kinetic_energy_percent": {"O": 70, "P": 30}}], "zero_point_energy_meV_per_atom": 90.4, "vibrational_free_energy_meV_per_atom": {"50 K": 90, "100 K": 89, "200 K": 81, "298 K": 68, "600 K": -6, "1000 K": -155}, "vibrational_entropy_J_per_K_mol_atoms": {"50 K": 1.0, "100 K": 4.0, "200 K": 10.6, "298 K": 16.3, "600 K": 29.8, "1000 K": 41.4}, "isochoric_heat_capacity_J_per_K_mol_atoms": {"50 K": 2.3, "100 K": 6.6, "200 K": 12.6, "298 K": 16.3, "600 K": 21.6, "1000 K": 23.6}, "isochoric_specific_heat_at_298_K_J_per_g_K": 0.544, "mean_on_site_force_constant_N_per_m": {"Cr": 198, "Sn": 410, "P": 994, "O": 349}, "rms_displacement_along_one_axis_at_298_K_Å": {"Cr": 0.088, "Sn": 0.074, "P": 0.075, "O": 0.096}, "rms_displacement_along_one_axis_at_0_K_Å": {"Cr": 0.045, "Sn": 0.033, "P": 0.04, "O": 0.058}, "rms_displacement_by_axis_at_298_K_Å": {"Cr": {"a": 0.097, "b": 0.078, "c": 0.088}, "Sn": {"a": 0.076, "b": 0.07, "c": 0.076}, "P": {"a": 0.081, "b": 0.074, "c": 0.07}, "O": {"a": 0.095, "b": 0.099, "c": 0.094}}}, "ground_state": {"method": "r²SCAN+U", "program": "dft", "energy_above_hull_meV_per_atom": 95, "magnetic_order": "antiferromagnetic"}, "notes_on_the_results": {"notes": ["The zone's boundary is listed only where a wave doubles the cell. The softest mode there has 38% of its kinetic energy on O, 36% on Sn and 19% on P.", "The forces are those of its calculated antiferromagnetic order at 0 K."]}, "run_times": {"this_property": ["r²SCAN+U single point, 334 runs (spin-polarised): from 89 s (48 atoms, 120 k-points) to 22 min (96 atoms, 60 k-points) on 16 vCPUs, summing to 37 h.", "PBEsol+U single point, 3 runs (48 atoms, spin-polarised): from 22 s to 32 s (both of those: 18 k-points) on 16 vCPUs (Intel Xeon), summing to 84 s.", "PBEsol+U search for the lowest filling of the orbitals (48 atoms, 9 k-points, spin-polarised, light settings): 15 s on 16 vCPUs (Intel Xeon).", "PBEsol+U relaxation (48 atoms, 32 k-points, spin-polarised, 8 steps): 55 s on 16 vCPUs (Intel Xeon).", "PBEsol+U single point with band energies, 2 runs (48 atoms, 64 k-points, spin-polarised): 77 s (bands at 23 k-points) and 2.6 min (bands at 155 k-points) on 16 vCPUs (Intel Xeon).", "PBEsol+U DFPT permittivity and Born charges with their ground state (48 atoms, 64 k-points, further k-points of its own for the field's response, spin-polarised): 7.8 min on 16 vCPUs (Intel Xeon).", "phonopy, phonon spectrum and thermal properties from given force constants (24 atoms): 10 s on 4 vCPUs (AMD EPYC).", "phonopy, phonon density of states from given force constants (24 atoms): 5 s on 4 vCPUs (AMD EPYC).", "phonopy, phonon dispersion from given force constants (24 atoms): 2 s on 4 vCPUs (AMD EPYC).", "Together these used 603 vCPU-hours."]}}